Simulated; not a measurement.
{"formula": "AgAu2Sn3", "space_group": "Pnma", "property": "electric field gradients and quadrupole couplings", "method": {"name": "r²SCAN", "program": "dft", "known_error": "These runs use's own PAW data, which differ from the ground state's."}, "notes": ["The gradients are for atoms at rest. Vzz is the tensor's principal value of largest size. A coupling is the size of eQVzz/h, for the isotope's tabulated quadrupole moment Q (Stone, IAEA, INDC(NDS)-0833, 2021). A site's number counts its element's sites in the structure's order.", "Spin–orbit coupling is left out, which can move the gradients at and beside Au and Sn. In our tests it moved some heavy elements' by next to nothing, and Bi's in Bi₂Se₃ by over half."], "caution": "Some of these results are doubtful; see the notes after them.", "structure": {"cell": {"a": 15.669, "b": 4.414, "c": 7.788}, "sites": [["Ag", "4c", 0.1032, 0.25, 0.0778], ["Au", "4c", 0.2959, 0.25, 0.0578], ["Au", "4c", 0.4902, 0.25, 0.7382], ["Sn", "4c", 0.0905, 0.25, 0.4605], ["Sn", "4c", 0.287, 0.25, 0.7029], ["Sn", "4c", 0.4037, 0.25, 0.3419]], "relaxed_in": "r²SCAN", "starting_structure": "a calculated one from the Alexandria database"}, "values": {"sites": {"Ag": {"Vzz_1e21_V_per_m2": -1.66, "asymmetry": 0.94}, "Au1": {"Vzz_1e21_V_per_m2": -5.99, "asymmetry": 0.62, "Vzz_axis": "towards a neighbouring Sn", "isotope": "197Au", "quadrupole_coupling_size_MHz": 79.2, "highest_NQR_line_MHz": 42.1}, "Au2": {"Vzz_1e21_V_per_m2": -4.0, "asymmetry": 0.91, "Vzz_axis": "along b", "isotope": "197Au", "quadrupole_coupling_size_MHz": 52.9, "highest_NQR_line_MHz": 29.9}, "Sn1": {"Vzz_1e21_V_per_m2": -3.84, "asymmetry": 0.44}, "Sn2": {"Vzz_1e21_V_per_m2": 11.2, "asymmetry": 0.08}, "Sn3": {"Vzz_1e21_V_per_m2": 8.32, "asymmetry": 0.73}}}, "ground_state": {"method": "r²SCAN", "program": "dft", "energy_above_hull_meV_per_atom": 59, "magnetic_order": "none"}, "notes_on_the_results": {"notes": ["At Au1, a coarser mesh of k-points changes the gradient by 6%.", "At Au2, a coarser mesh of k-points changes the gradient by 14%.", "By Löwdin's projections in the DFT code, Au1's d orbitals hold 9.62 electrons, and dxy + dx²−y² − (dxz + dyz)/2 − dz² is +0.01, with z along the axis of Vzz; Au2's d orbitals hold 9.66 electrons, and dxy + dx²−y² − (dxz + dyz)/2 − dz² is +0.03, with z along the axis of Vzz. These counts move charge from anions to cations, so they compare only between sites with like neighbours, and to about 0.03 electron. A positive imbalance makes Vzz more positive, but uneven p orbitals, which aren't counted, often outweigh it.", "The gradient at Au1 and Au2 is less sure than the known error says. Those of linear gold(I) were 11 to 38% too small, and those of square-planar gold(III) up to 1.9 mm/s off, most of all where the measured one is near zero.", "At Ag, Sn1, Sn2 and Sn3, a coarser mesh of k-points may change the gradient by up to a quarter, or by 0.04 × 10²¹ V/m² where it is small.", "Where the asymmetry is near 1, Vzz's sign and axis say little.", "The remaining notes are on the crystal's structure and ground state.", "The crystal's relaxation moved far from the starting structure."]}, "run_times": {"this_property": ["r²SCAN single point with electric field gradients (24 atoms, 360 k-points): 48 s on 16 vCPUs (Intel Xeon).", "r²SCAN single point with electric field gradients on a coarser k-mesh as a check (24 atoms, 180 k-points): 3.1 min on 4 vCPUs (Intel Xeon).", "r²SCAN single point (24 atoms, 180 k-points): 72 s on 16 vCPUs (Intel Xeon).", "Together these used 44 vCPU-minutes."]}}